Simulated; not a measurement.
{"formula": "Y2Pd3Sn5", "space_group": "Cmc2_1", "property": "plasma frequency and Fermi velocity", "method": {"name": "r²SCAN", "program": "The DFT code and BoltzTraP2 26.3.1", "known_error": "In our tests on 28 metals, its plasma frequencies missed the measured ones by 13% in the median and were mostly too high, most of all in the magnets Fe and FeSn, at 1.7 and 2.6 times the measured."}, "notes": ["BoltzTraP2 interpolated the bands from 651 irreducible k-points. The sums over the Fermi surface are at 300 K, without spin–orbit coupling. The plasma frequency is Drude's, unscreened. All electrons are taken to have one mean free path λ, which isn't calculated. Correlations that make electrons heavier are left out."], "values": {"plasma_frequency_eV": 2.25, "rms_fermi_velocity_1e5_m_per_s": 3.09, "resistivity_times_mean_free_path_1e-16_ohm_m2": 34.9, "lowest_plasma_frequency_eV": 1.56, "highest_plasma_frequency_eV": 2.64, "resistivity_times_mean_free_path_along_best_axis_1e-16_ohm_m2": 28.1, "resistivity_times_mean_free_path_along_worst_axis_1e-16_ohm_m2": 62.8}, "structure": {"cell": {"a": 4.495, "b": 26.439, "c": 7.387}, "sites": [["Y", "4a", 0, 0.0236, 0], ["Y", "4a", 0, 0.3272, 0.0116], ["Pd", "4a", 0, 0.105, 0.7406], ["Pd", "4a", 0, 0.2777, 0.5378], ["Pd", "4a", 0, 0.4496, 0.7765], ["Sn", "4a", 0, 0.0965, 0.3706], ["Sn", "4a", 0, 0.2036, 0.8164], ["Sn", "4a", 0, 0.212, 0.2403], ["Sn", "4a", 0, 0.3814, 0.4908], ["Sn", "4a", 0, 0.4523, 0.1613]], "relaxed_in": "r²SCAN", "starting_structure": "a calculated one from the Alexandria database"}, "ground_state": {"method": "r²SCAN", "program": "dft", "energy_above_hull_meV_per_atom": 10, "magnetic_order": "none"}, "notes_on_the_results": {"notes": ["The plasma frequency is 2.64 eV along a, 2.42 along c and 1.56 along b, with a root mean square of 2.25. On their own k-mesh, these sums have 0.45 states per eV and atom at the Fermi level.", "The resistivity times λ is 28.1 × 10⁻¹⁶ Ω m² along c, 29.0 along a and 62.8 along b, with a harmonic mean of 34.9."]}, "run_times": {"this_property": ["r²SCAN single point with band energies, 7 runs (20 atoms, 120 k-points): from 29 s (bands at 51 k-points) to 4.3 min (bands at 320 k-points) on 16 vCPUs, summing to 13 min.", "BoltzTraP2, band interpolation and Boltzmann transport, 4 runs (20 atoms, 9 bands): from 2 s (51 irreducible k-points) to 4 s (651 irreducible k-points) on 4 vCPUs (Intel Xeon), summing to 12 s.", "Together these used 3.6 vCPU-hours."]}}